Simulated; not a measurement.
{"layers_of": "Br", "formula": "Br", "series": "Only the coverage changes.", "face": "C54-TiSi₂(131)", "about": "Part of a network of reactions for the thermal atomic layer deposition of TiSi2 on itself. The slab was cut from the crystal at rev-vdW-DF2's lattice (a = 4.805, b = 8.267, c = 8.541 Å), and is 7.5 Å thick, with its lowest 50% of atoms held and Si and Ti outermost. In rev-vdW-DF2 its surface energy is 10% above that of the lowest face that was tried, (111), at chemical potentials midway between those of the film's equilibria with its two neighbouring solids. In rev-vdW-DF2's tests of this slab with Cl, CO and an adatom, a finer k-mesh than the energies' moved an energy of adsorption by up to 0.01 eV (0.8%), a wider cell (where the site was the same) by 0.008 eV (0.5%), and more held layers by 0.01 eV (0.7%), where the percentages are of those energies' mean size. By rev-vdW-DF2's static energies this ending would take up more Si even at the film's Si-poor limit, so a lone fragment here binds to a face that would probably be partly covered. The film is taken to be this form of the crystal, though it may grow in another, or be amorphous.", "method": "Plane-wave PAW DFT in our DFT code. rev-vdW-DF2 made the structures and vibrations, from starts that learned potentials proposed, and r²SCAN+rVV10, optB88-vdW and RPBE are single points on those structures. optB88-vdW is close kin to rev-vdW-DF2, so their agreement shows little. RPBE has no dispersion, so it binds large fragments too weakly, to the slab and to each other. A star marks what is adsorbed. Energies are electronic, with no zero-point energy unless they say so. PET-MAD ran with D3 dispersion. The slab is Ti24Si48, with its lowest 36 atoms held, in a cell of 1.11 nm² by 25 Å, with a dipole correction. Its k-mesh is 2×2 shifted for structures and 3×3 shifted for energies, which are extrapolated from a Gaussian smearing of 0.2 eV. Each energy had a search for lower electronic states. rev-vdW-DF2's also tested for a magnet, and the other methods have spin only where it found one. Each layer is the lowest that was found with every copy whole and touching the slab, and with no atom of the slab over about 1.8 Å from its site. It has to repeat with the cell, so an order that doesn't fit is missed. Copies may not come within bonding distance, of about 1.25 single bonds, except by metal, Si or B atoms, or as bare P. Nothing here tests a layer against breaking up, or against a compound of the film.", "known_errors": ["Against 9 binding energies of H, O and small molecules on Ru, Rh and Ir, derived from measurements, the mean absolute error was 0.33 eV (29% of the mean size) in rev-vdW-DF2, 0.49 (43%) in r²SCAN+rVV10, 0.33 (29%) in optB88-vdW and 0.29 (25%) in RPBE. In rev-vdW-DF2, all of them were too strong. RPBE's error is mostly that of NH₃ and two alkanes, which it binds too weakly or not at all. In rev-vdW-DF2, 7 differences between them of over 0.2 eV (0.61 on average) were 25% off, and 100% had the right sign. So rev-vdW-DF2 missed our pass mark (0.2 eV and 25%, with differences under 50% off and 85% right in sign). Trends between faces are barely tested. No measured case had a halogen, a precursor or a large ligand, or was on Mo or a compound.", "Against the 7 densest layers seen in vacuum on Ru and Rh, the mean absolute error was 0.10 of a layer (17% of the mean size) in rev-vdW-DF2, 0.14 (23%) in r²SCAN+rVV10, 0.10 (17%) in optB88-vdW and 0.08 (14%) in RPBE. Ours end where one more molecule binds by under 30 kT, partly at assumed temperatures, and Cl's and Br's were 56% and 31% too dense in rev-vdW-DF2, though slow sticking may limit the measured ones. Against 2 measured falls of binding with coverage on Ru, the mean absolute error was 0.18 eV (41% of the mean size) in rev-vdW-DF2, 0.15 (34%) in r²SCAN+rVV10, 0.18 (40%) in optB88-vdW and 0.07 (16%) in RPBE. So rev-vdW-DF2 met our pass mark (20% in the layers, and 0.2 eV and 50% in the falls). No measured case was of a large ligand, or on Mo or a compound.", "For 42 random fragments and faces, a search twice as long from another seed differed by 0.010 eV a copy on average over 216 counts (4% of their mean change with coverage), and 0.24 at worst, where no atom of the slab had moved by over 0.8 Å. Where one had, it was 0.037 eV a copy on average over 69 counts (11% of their mean change with coverage), and 0.23 at worst.", "In 54 random cases with no spin in the narrower cells, VASP's r²SCAN+rVV10 gave the changes in a copy's mean energy with coverage within 0.011 eV of this program's on average (2.4% of their mean size), and 0.05 eV at worst."], "search": "At each count the learned potential PET-MAD began 64 to 80 relaxations, of ordered and random arrangements and of changes to the lowest. Another learned potential also ranked the lowest, with short anneals. DFT relaxed up to 4 of each count, and a lower one may exist.", "reaction": "½ Br2(g) → Br*", "how_to_read": "A further copy's energy is the mean for those added since the row before. Structures have z from the clean slab's highest atom. Only the last listed copy vibrates, with everything else still, and it needn't be a typical one.", "clean_face_in_rev-vdW-DF2": {"sides_Å": [[11.3, 0.0], [-0.33, 9.78]], "repeats_of_its_smallest_cell": 3, "work_function_eV": 4.38, "highest_atoms_Å": "Si 7.23 2.15 -2.34; Si 3.25 8.67 -2.34; Si 10.89 5.41 -2.34; Ti 9.73 1.04 -2.31; Ti 5.75 7.56 -2.31; Ti 2.09 4.30 -2.31; Si 4.61 3.26 -2.24; Si 0.95 0.00 -2.24; Si 8.27 6.52 -2.24; Si 8.34 4.55 -0.61; Si 4.68 1.29 -0.61; Si 0.70 7.81 -0.61; Ti 10.79 3.55 -0.62; Ti 7.13 0.28 -0.62; Ti 3.15 6.81 -0.62; Si 1.98 2.47 -0.55; Si 9.29 8.99 -0.55; Si 5.63 5.73 -0.55; Si 11.26 1.05 -0.03; Si 7.28 7.57 -0.03; Si 3.62 4.31 -0.03; Ti 6.21 3.27 -0.07; Ti 2.55 0.00 -0.07; Ti 9.87 6.53 -0.07; Si 8.75 2.11 0.00; Si 4.76 8.63 0.00; Si 1.10 5.37 0.00"}, "layers": [{"copies": 1, "per_nm²": 0.9, "each_further_copy_eV": {"rev-vdW-DF2": -2.53, "r²SCAN+rVV10": -2.69, "optB88-vdW": -2.6, "RPBE": -2.19, "range": "0.50 eV, 20% of their mean size (0.16 eV without RPBE)", "signs": "agree"}, "in_rev-vdW-DF2": {"copies_by_their_bonds": {"Br to 1 Ti": 1}, "bonds_to_the_slab_Å": {"Br–Ti": "2.39"}, "mean_bader_charge_e": -0.55, "work_function_eV": 4.9, "largest_move_of_a_slab_atom_Å": 0.16, "the_last_copy's_wavenumbers_cm-1": "32 42 186", "structure_Å": "Br 9.86 6.64 2.48"}}, {"copies": 2, "per_nm²": 1.8, "each_further_copy_eV": {"rev-vdW-DF2": -2.49, "r²SCAN+rVV10": -2.64, "optB88-vdW": -2.55, "RPBE": -2.12, "range": "0.52 eV, 21% of their mean size (0.15 eV without RPBE)", "signs": "agree"}, "mean_of_all_copies_eV": {"rev-vdW-DF2": -2.51, "r²SCAN+rVV10": -2.66, "optB88-vdW": -2.57, "RPBE": -2.16}, "in_rev-vdW-DF2": {"copies_by_their_bonds": {"Br to 1 Ti": 2}, "bonds_to_the_slab_Å": {"Br–Ti": "2.38"}, "to_the_nearest_other_copy_Å": "4.83", "mean_bader_charge_e": -0.52, "work_function_eV": 5.29, "largest_move_of_a_slab_atom_Å": 0.16, "the_last_copy's_wavenumbers_cm-1": "31 42 190", "structure_Å": "Br 2.23 9.93 2.46; Br 6.18 3.34 2.46"}}, {"copies": 3, "per_nm²": 2.7, "each_further_copy_eV": {"rev-vdW-DF2": -2.47, "r²SCAN+rVV10": -2.6, "optB88-vdW": -2.53, "RPBE": -2.08, "range": "0.52 eV, 21% of their mean size (0.13 eV without RPBE)", "signs": "agree"}, "mean_of_all_copies_eV": {"rev-vdW-DF2": -2.5, "r²SCAN+rVV10": -2.64, "optB88-vdW": -2.56, "RPBE": -2.13}, "in_rev-vdW-DF2": {"copies_by_their_bonds": {"Br to 1 Ti": 3}, "bonds_to_the_slab_Å": {"Br–Ti": "2.37"}, "to_the_nearest_other_copy_Å": "4.90", "mean_bader_charge_e": -0.5, "work_function_eV": 5.59, "largest_move_of_a_slab_atom_Å": 0.16, "the_last_copy's_wavenumbers_cm-1": "31 42 193", "structure_Å": "Br 9.85 6.64 2.46; Br 6.20 3.38 2.46; Br 2.54 0.12 2.46"}}, {"copies": 5, "per_nm²": 4.5, "each_further_copy_eV": {"rev-vdW-DF2": -2.0, "r²SCAN+rVV10": -2.11, "optB88-vdW": -1.99, "RPBE": -1.47, "range": "0.64 eV, 34% of their mean size (0.12 eV without RPBE)", "signs": "agree"}, "mean_of_all_copies_eV": {"rev-vdW-DF2": -2.3, "r²SCAN+rVV10": -2.43, "optB88-vdW": -2.33, "RPBE": -1.87}, "in_rev-vdW-DF2": {"copies_by_their_bonds": {"Br to 1 Ti": 3, "Br to 2 Si and 1 Ti": 2}, "bonds_to_the_slab_Å": {"Br–Si": "2.59 to 2.77", "Br–Ti": "2.37 to 2.70"}, "to_the_nearest_other_copy_Å": "4.08 to 4.22", "mean_bader_charge_e": -0.49, "work_function_eV": 5.46, "largest_move_of_a_slab_atom_Å": 0.27, "the_last_copy_is_bonded": "Br to 2 Si and 1 Ti", "the_last_copy's_wavenumbers_cm-1": "57 71 147", "structure_Å": "Br 6.27 3.35 2.48; Br 9.86 6.67 2.46; Br 6.50 8.88 1.81; Br 2.18 10.01 2.44; Br 10.31 2.36 1.81"}}, {"copies": 6, "per_nm²": 5.4, "each_further_copy_eV": {"rev-vdW-DF2": -2.0, "r²SCAN+rVV10": -2.13, "optB88-vdW": -1.99, "RPBE": -1.48, "range": "0.65 eV, 34% of their mean size (0.14 eV without RPBE)", "signs": "agree"}, "mean_of_all_copies_eV": {"rev-vdW-DF2": -2.25, "r²SCAN+rVV10": -2.38, "optB88-vdW": -2.27, "RPBE": -1.8}, "in_rev-vdW-DF2": {"copies_by_their_bonds": {"Br to 2 Si and 1 Ti": 3, "Br to 1 Ti": 3}, "bonds_to_the_slab_Å": {"Br–Si": "2.62 to 2.70", "Br–Ti": "2.38 to 2.71"}, "to_the_nearest_other_copy_Å": "4.13", "mean_bader_charge_e": -0.49, "work_function_eV": 5.4, "largest_move_of_a_slab_atom_Å": 0.25, "the_last_copy_is_bonded": "Br to 1 Ti", "the_last_copy's_wavenumbers_cm-1": "35 45 189", "structure_Å": "Br 10.40 2.35 1.81; Br 2.76 5.61 1.81; Br 6.42 8.87 1.81; Br 2.22 9.95 2.46; Br 6.21 3.42 2.46; Br 9.87 6.69 2.46"}}, {"copies": 8, "per_nm²": 7.2, "each_further_copy_eV": {"rev-vdW-DF2": -0.99, "r²SCAN+rVV10": -1.12, "optB88-vdW": -1.02, "RPBE": -0.33, "range": "0.79 eV, 91% of their mean size (0.13 eV without RPBE)", "signs": "agree"}, "mean_of_all_copies_eV": {"rev-vdW-DF2": -1.94, "r²SCAN+rVV10": -2.06, "optB88-vdW": -1.96, "RPBE": -1.44}, "in_rev-vdW-DF2": {"copies_by_their_bonds": {"Br to 1 Si and 1 Ti": 4, "Br to 1 Ti": 2, "Br to 2 Ti": 1, "Br to 1 Si": 1}, "bonds_to_the_slab_Å": {"Br–Si": "2.35 to 2.55", "Br–Ti": "2.38 to 2.78"}, "to_the_nearest_other_copy_Å": "3.36 to 3.72", "mean_bader_charge_e": -0.51, "work_function_eV": 5.39, "largest_move_of_a_slab_atom_Å": 0.74, "the_last_copy_is_bonded": "Br to 1 Si", "the_last_copy's_wavenumbers_cm-1": "53 89 156", "structure_Å": "Br 6.02 9.55 1.90; Br 6.17 3.43 2.44; Br 10.65 4.31 1.76; Br 7.90 6.71 2.05; Br -0.03 7.59 2.16; Br 2.79 0.71 2.43; Br 3.05 5.61 1.77; Br 10.11 0.99 2.17"}}, {"copies": 9, "per_nm²": 8.1, "each_further_copy_eV": {"rev-vdW-DF2": -0.99, "r²SCAN+rVV10": -1.17, "optB88-vdW": -0.95, "RPBE": -0.33, "range": "0.84 eV, 98% of their mean size (0.22 eV without RPBE)", "signs": "agree"}, "mean_of_all_copies_eV": {"rev-vdW-DF2": -1.83, "r²SCAN+rVV10": -1.96, "optB88-vdW": -1.85, "RPBE": -1.31}, "in_rev-vdW-DF2": {"copies_by_their_bonds": {"Br to 1 Si and 1 Ti": 3, "Br to 1 Ti": 2, "Br to 2 Ti": 1, "Br to 1 Si": 1, "Br to 2 Si and 1 Ti": 1, "Br to 1 Si and 2 Ti": 1}, "bonds_to_the_slab_Å": {"Br–Si": "2.29 to 2.70", "Br–Ti": "2.42 to 2.87"}, "to_the_nearest_other_copy_Å": "3.25 to 3.53", "mean_bader_charge_e": -0.52, "work_function_eV": 5.34, "largest_move_of_a_slab_atom_Å": 0.59, "the_last_copy_is_bonded": "Br to 1 Si and 1 Ti", "the_last_copy's_wavenumbers_cm-1": "84 97 132", "structure_Å": "Br 2.53 7.58 1.82; Br 3.12 4.26 2.32; Br 0.55 0.64 2.14; Br 6.14 8.34 1.68; Br 6.70 4.30 2.33; Br 8.33 1.21 1.84; Br 11.03 4.52 1.68; Br 9.41 7.39 2.42; Br 4.06 0.93 2.23"}}, {"copies": 10, "per_nm²": 9.0, "each_further_copy_eV": {"rev-vdW-DF2": -0.02, "r²SCAN+rVV10": 0.03, "optB88-vdW": 0.02, "RPBE": 0.8, "range": "0.82 eV, 377% of their mean size (0.05 eV without RPBE)", "signs": "too near zero to tell"}, "mean_of_all_copies_eV": {"rev-vdW-DF2": -1.65, "r²SCAN+rVV10": -1.77, "optB88-vdW": -1.66, "RPBE": -1.1}, "in_rev-vdW-DF2": {"copies_by_their_bonds": {"Br to 1 Ti": 4, "Br to 1 Si and 1 Ti": 2, "Br to 1 Si and 2 Ti": 1, "Br to 2 Si": 1, "Br to 2 Ti": 1, "Br to 1 Si": 1}, "bonds_to_the_slab_Å": {"Br–Si": "2.30 to 2.84", "Br–Ti": "2.38 to 2.75"}, "to_the_nearest_other_copy_Å": "3.04 to 3.33", "mean_bader_charge_e": -0.5, "work_function_eV": 5.41, "largest_move_of_a_slab_atom_Å": 0.57, "the_last_copy_is_bonded": "Br to 1 Ti", "the_last_copy's_wavenumbers_cm-1": "52 99 171", "structure_Å": "Br 3.81 8.32 1.64; Br 9.74 0.60 1.89; Br 11.06 3.52 1.84; Br 4.35 3.62 2.12; Br 6.42 0.95 1.82; Br 10.28 7.03 2.35; Br 2.05 5.85 1.86; Br 6.85 7.37 2.29; Br 7.69 3.99 2.30; Br 1.57 10.56 2.43"}}, {"copies": 12, "per_nm²": 10.9, "mean_of_all_copies_eV": {"rev-vdW-DF2": -1.37, "r²SCAN+rVV10": -1.47, "optB88-vdW": -1.38, "RPBE": -0.78}, "in_rev-vdW-DF2": {"copies_by_their_bonds": {"Br to 1 Si": 3, "Br to 1 Ti": 3, "Br to 2 Si and 1 Ti": 2, "Br to 1 Si and 2 Ti": 2, "Br to 2 Ti": 1, "Br to 1 Si and 1 Ti": 1}, "bonds_to_the_slab_Å": {"Br–Si": "2.29 to 2.76", "Br–Ti": "2.45 to 2.81"}, "to_the_nearest_other_copy_Å": "3.11 to 3.27", "mean_bader_charge_e": -0.5, "work_function_eV": 5.36, "largest_move_of_a_slab_atom_Å": 0.96, "the_last_copy_is_bonded": "Br to 1 Si and 1 Ti", "the_last_copy's_wavenumbers_cm-1": "110 135 171", "structure_Å": "Br 8.78 3.47 2.97; Br 6.01 8.38 1.72; Br 3.08 6.81 1.80; Br 3.07 3.65 2.11; Br 0.23 8.42 1.50; Br 8.89 6.94 2.49; Br 3.06 10.00 2.42; Br 0.01 4.88 1.62; Br 6.03 1.81 1.95; Br 0.39 1.66 2.63; Br 8.55 10.18 1.83; Br 6.16 5.11 1.75"}}], "denser_layers": "With 15 copies DFT's relaxations left no such layer: two copies came within bonding distance (1 start). So the last row is where the search ended, and a real layer may saturate before or after it.", "whether_the_methods_agree_on_further_copies": {"margin_eV": 0.05, "on_each_member's_sign": {"agree": 7, "disagree": 0, "too_close_to_tell": 1}, "on_each_pair's_order": {"agree": 24, "disagree": 0, "too_close_to_tell": 4}}, "doubts": ["Some of these results are doubtful; see the notes after them."], "notes_on_the_results": {"doubts": ["With 12 in the cell, atoms of the slab move by up to 1.0 Å, which the listed structures don't show. So those energies include a lifting of atoms or a rebuilding of the face, which wasn't searched for itself. They can lie several eV a cell above the lowest, so no further copy's energy is listed between such a row and the next."]}, "run_times": ["a search for a fragment's layers with the learned potential PET-MAD (87 atoms): 2,637 s on 16 vCPUs (Intel Xeon).", "anneals by molecular dynamics, and relaxations with a learned potential, and not DFT, 10 runs (73 to 87 atoms): 56 to 141 s each on one shared H100.", "relaxations with a learned potential, and not DFT, 10 runs (73 to 87 atoms): 1 to 2 s each on one shared H100.", "rev-vdW-DF2 relaxation of a slab in our DFT code, 38 runs (72 to 87 atoms): 31 to 300 s each on 16 vCPUs (AMD EPYC, Intel Xeon).", "rev-vdW-DF2 single point on a slab in our DFT code, with a search for lower electronic states, 11 runs (72 to 84 atoms): 14 to 637 s each on 16 vCPUs (AMD EPYC, Intel Xeon).", "r²SCAN+rVV10 single point on a slab in our DFT code, with a search for lower electronic states, 10 runs (72 to 84 atoms): 81 to 347 s each on 16 vCPUs (AMD EPYC, Intel Xeon).", "optB88-vdW single point on a slab in our DFT code, with a search for lower electronic states, 10 runs (72 to 84 atoms): 30 to 134 s each on 16 vCPUs (AMD EPYC, Intel Xeon).", "RPBE single point on a slab in our DFT code, with a search for lower electronic states, 10 runs (72 to 84 atoms): 29 to 68 s each on 16 vCPUs (AMD EPYC, Intel Xeon).", "rev-vdW-DF2 force constants of an adsorbate by finite differences in our DFT code, 9 runs (73 to 84 atoms): 56 to 194 s each on 16 vCPUs (AMD EPYC, Intel Xeon)."]}